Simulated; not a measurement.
{"formula": "Ag7In2Ga2", "space_group": "C2/m", "property": "optical response and colour of a metal", "method": {"name": "r²SCAN", "program": "dft", "known_error": "In our tests on 21 metals, its reflectance near 633 nm missed the measured one by 4 percentage points in the median, but by 19 to 28 in copper, TiN and AuAl₂, and in an earlier test by 38 in VN."}, "notes": ["The spectrum is that of independent particles, without local fields or spin–orbit coupling. The free electrons' damping isn't calculated, but taken as 0.1 eV. The transitions between bands are smeared by 0.1 eV, and their lifetimes, which would smooth peaks and dips, are left out.", "A reflectance is a flat surface's at normal incidence, and the colour is that of its mirror reflection in daylight. They and ε are means over polarisations. The film is free-standing and has that mean ε, and the sunlight is AM1.5G. The sphere is far smaller than the wavelength, and a value for a range is a mean over photon energy.", "r²SCAN puts the filled d bands of Ag too high, so any transitions from them begin too low, in a true metal by some tenths of an eV.", "The lowest plasmon is taken as the first energy at which ε₁ rises through zero with an ε₂ under 2, or under 5 if that zero is sharp. The strongest peak of energy loss can lie far higher. Over 8 eV ε₁ often grazes zero, so the plasmon can be many eV wide, and another zero could have counted. Its energy hasn't been tested against measurement."], "values": {"unscreened_plasma_energy_of_free_electrons_eV": 6.05, "least_unscreened_plasma_energy_over_polarisations_eV": 5.45, "polarisation_of_plasmon_and_onset": "in the direction in which the crystal conducts best", "lowest_plasmon_eV": 9.13, "interband_onset_eV": null, "reflectance_percent": {"450 nm": 68, "550 nm": 72, "633 nm": 77, "650 nm": 78}, "permittivity_at_633_nm": {"ε1": -20, "ε2": 15}, "interband_ε2": {"0.5 eV": 98, "0.75 eV": 76, "1 eV": 61, "1.25 eV": 45, "1.5 eV": 28, "2 eV": 14, "3 eV": 9.5, "5 eV": 3.1}, "plasmonic_quality_−ε1/ε2_at_633_nm": 1.3, "colour_CIELAB": {"L*": 88, "a*": 3, "b*": 3, "C*": 4}, "sunlight_absorbed_by_an_opaque_piece_percent": 23, "daylight_through_a_10_nm_film_percent": 26, "width_of_hyperbolic_range_eV": 0.0, "absorption_of_a_small_sphere_in_water_um2_per_um3": {"400 to 700 nm": 14, "700 to 1350 nm": 2.3}, "mean_interband_ε2_from_800_to_2500_nm": 61}, "structure": {"cell": {"a": 10.01, "b": 9.638, "c": 4.994, "beta": 121.15}, "sites": [["Ag", "2a", 0, 0, 0], ["Ag", "4i", 0.3996, 0, 0.6317], ["Ag", "8j", 0.1715, 0.2441, 0.1747], ["In", "4h", 0, 0.1844, 0.5], ["Ga", "4i", 0.2805, 0, 0.0122]], "relaxed_in": "r²SCAN", "starting_structure": "a calculated one from the Alexandria database"}, "ground_state": {"method": "r²SCAN", "program": "dft", "energy_above_hull_meV_per_atom": 66, "magnetic_order": "none"}, "notes_on_the_results": {"notes": ["The free electrons' plasma energy is 6.05 eV (6.9 nearly perpendicular to the bc plane, 5.7 along b and 5.4 at 10° from c). The plasmon is given for light polarised in the direction in which the crystal conducts best. With the transitions between bands, the lowest plasmon lies at 9.13 eV, where that polarisation's ε₁ rises through zero and ε₂, with the free electrons' part, is 1.6.", "For light polarised in the direction in which the crystal conducts best, the ε₂ of the transitions between bands is already over 1 at 0.3 eV, the lowest energy that is looked at, so no onset is given. A clear window, in which it stays under 1 just above the plasmon, is looked for only where the plasmon lies under 5 eV.", "At 633 nm, by axis, ε is −24 + 16i at 52° from c, −22 + 16i along b and −13 + 14i at 21° from a. Depending on the polarisation, the reflectance runs from 71 to 81%, a contrast of 11 points by the unrounded values.", "The absorption of a small sphere of it in water has no strong, clear peak between 0.5 and 5 eV, but rises to 152 μm² per μm³ by 5 eV. The sphere's plasmon needs ε₁ near −3.5 and a small ε₂."]}, "run_times": {"this_property": ["r²SCAN single point with independent-particle optics (11 atoms, 320 k-points, 155 bands, k·p interpolation between the k-points): 55 s on 16 vCPUs (AMD EPYC)."]}}